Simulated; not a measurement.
{"formula": "Zr2TiNi4Sb4", "space_group": "I-42m", "property": "electronic permittivity and Born charges", "method": {"name": "HSE06 perturbation theory, with the ions held, on the structure from r²SCAN", "program": "dft", "known_error": "In our tests of HSE06 on 19 crystals without moments, the electronic permittivity was typically 2% from the measured one, and at worst 35% too low."}, "notes": ["The structure's stability wasn't tested in HSE06.", "The values leave out spin–orbit coupling."], "caution": "Some of these results are doubtful; see the notes after them.", "values": {"electronic_permittivity": null, "refractive_index": null, "principal_refractive_indices": null, "birefringence": null, "reflectance_below_the_gap": null, "electronic_polarisability_Å3_per_formula_unit": null, "electronic_permittivity_tensor": null, "born_charges_e": null}, "structure": {"cell": {"a": 6.006, "c": 11.909}, "sites": [["Zr", "4d", 0, 0.5, 0.25], ["Ti", "2a", 0, 0, 0], ["Ni", "8i", 0.234, 0.234, 0.1254], ["Sb", "4c", 0, 0.5, 0], ["Sb", "4e", 0, 0, 0.2633]], "relaxed_in": "r²SCAN", "starting_structure": "a calculated one from the Open Quantum Materials Database"}, "ground_state": {"method": "r²SCAN", "program": "dft", "energy_above_hull_meV_per_atom": 13, "magnetic_order": "none"}, "notes_on_the_results": {"notes": ["Those differ slightly, which adds to the error of any difference between the runs, and can by itself fail a check.", "The numbers that follow are only as calculated, and are too unsure to count as results. The response to a field didn't converge with the k-points of our usual mesh, and no finer one was run.", "Electronic permittivity ε∞, with the ions held: 17.06 in the plane of a and b and 16.73 along c, with a mean of 16.95. Well below the gap and above the vibrations, the mean gives a refractive index of 4.117, and the birefringence is 0.040, with the lower index for a field along c.", "Born charges in e, as means over directions: Zr +2.67, Ti +2.94 (principal values +2.39, +3.22 and +3.22), Ni −3.00 (principal values −3.39, −3.28 and −2.33), Sb1 +0.83 (principal values +0.57, +0.68 and +1.23), Sb2 +1.03 (principal values +0.88, +0.88 and +1.33).", "Where the gap without exact exchange is narrow or closed, as it is here, HSE06's electronic permittivity can be far off.", "The remaining notes are on the crystal's structure and ground state.", "Without spin–orbit coupling, a narrow gap in r²SCAN of a compound of Sb, Te, Hg or Tl can be too wide as well as too narrow."]}, "run_times": {"this_property": ["HSE06 single point (11 atoms, 36 k-points): 21 s on 16 vCPUs (AMD EPYC).", "HSE06 DFPT permittivity and Born charges with their ground state (11 atoms, 36 k-points): 25 min on 16 vCPUs (AMD EPYC).", "r²SCAN DFPT permittivity and Born charges with their ground state (11 atoms, 36 k-points): 4.9 min on 4 vCPUs (AMD EPYC).", "r²SCAN DFPT permittivity and Born charges with their ground state (11 atoms, 5×5×5 k-mesh, further k-points of its own for the field's response): 28 s on 16 vCPUs (AMD EPYC).", "Together these used 7.3 vCPU-hours."]}}